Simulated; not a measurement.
{"reaction": "Mn(CF3)(CO)5 → Mn(CO)5 + CF3", "what": "Loss of CF3 from pentacarbonyl(trifluoromethyl)manganese as a radical, in the gas", "ligands": {"CF3": "trifluoromethyl", "CO": "carbonyl"}, "about": "Each species is calculated as one uncharged molecule in vacuum, in its lowest form found, whatever its form in a real solid, liquid or vapour. Molecules are chosen to fill series, and some have never been made.", "series": ["Loss of X from Mn(CO)5X as a radical, in the gas"], "method": {"program": "The DFT code, in Gaussian basis sets, with all electrons and scalar relativity (X2C).", "structures": "Shapes, conformers and spins were searched with the learned potential OrbMol-v2. The lowest few of each spin were then relaxed in PBE0-D3(BJ), which also gave the harmonic vibrations. That used x2c-TZVPPall on C and H, and the energies' basis on other atoms.", "energies": "Single points on those structures, each with a search for lower electronic states, in x2c-TZVPPall (quadruple zeta from K on) with added diffuse functions, and with no counterpoise correction. Open shells are unrestricted, and so is a singlet where that lowers it. Each species has the spin that is lowest in ωB97M-V, which is the main method. ωB97M(2) is a double hybrid. Its second-order term can fail badly for a partly filled d shell, above all in the first row.", "CCSD(T)": "On restricted Hartree–Fock orbitals, in x2c-TZVPPall, plus MP2's change on going to x2c-QZVPPall with added diffuse functions. Hf to Hg instead have cc-pwCVTZ-PP and cc-pwCVQZ-PP, with core potentials. The valence is correlated, with any shells just under it, and the rest is frozen. It isn't extrapolated to a complete basis.", "thermal_terms": "An ideal gas at 1 bar, of rigid rotors with PBE0-D3(BJ)'s unscaled harmonic vibrations. The entropy of modes under about 100 cm⁻¹ is damped by Grimme's formula. Only one conformer counts, so entropies and free energies of floppy molecules are rough. All the methods share these terms, and the spin–orbit shift.", "charges_and_bond_orders": "Intrinsic charges and spin populations come from the DFT code's own form of intrinsic atomic orbitals, and bond orders are Wiberg–Mayer indices in similar orbitals.", "spin_orbit_coupling": "Only degenerate radicals' first-order lowering is counted, from their PBE0 orbitals, or for a free atom from the DFT code's built-in PBE atom."}, "check_against_measurements": "On 30 measured transition metals' bond enthalpies (nearly all to F, Cl or methyl, and none of them to Zr or Hf), ωB97M-V is off by a mean of 18 kJ/mol (4.8%), and passes the marks that were set beforehand. Its changes between like molecules are 23% off, and 47 of the 49 clear ones have the right sign. The other methods' mean errors are PBE0-D3(BJ) 3.7%, r²SCAN-D4 6.2%, ωB97M(2) 5.3%, CCSD(T) 3.8% on 25. CCSD(T)'s leaves out 1 case with a free Cu atom or opposed spins, withheld by a rule made after this check showed that such values can be far off.", "check_of_the_search": "Of 139 random reactions that were searched again, with 2.5 times the effort and other random starts, 0 of 263 species and 2 of 32 saddles came out over 4 kJ/mol lower. The largest fall in a barrier was 41 kJ/mol (13%). The reaction enthalpies moved by a mean of 0.1 kJ/mol (0.04%). That leaves out 1 whose repeat hadn't ended.", "doubts": ["Some of these results are doubtful; see the notes after them."], "products_less_reactants": {"enthalpy_at_298_K_kJ_per_mol": {"ωB97M-V": 258.2, "PBE0-D3(BJ)": 212.0, "r²SCAN-D4": 214.9, "ωB97M(2)": 251.1, "CCSD(T)": 258.1}, "agreement": "The 5 values agree on its sign. They span 46 kJ/mol, or 18% of ωB97M-V's.", "its_parts_kJ_per_mol": {"ωB97M-V electronic energy": 264.4, "spin–orbit shift": 0.0, "PBE0-D3(BJ) zero-point energy": -7.0, "heating to 298 K": 0.8}, "PBE0-D3(BJ)_entropy_at_298_K_J_per_mol_K": 188, "ωB97M-V_Gibbs_energy_at_1_bar_kJ_per_mol": {"298 K": 202, "500 K": 163, "700 K": 125}, "D3(BJ)_dispersion's_part_of_PBE0's_value_kJ_per_mol": 9.5}, "the_broken_bond_in_PBE0-D3(BJ)": {"ligand": "CF3", "distances_Å": {"Mn–C": 2.085}, "bond_order": 0.5, "relaxed_force_constant_N_per_m": 161, "ligand's_intrinsic_charge_e": -0.41, "ligand's_Bader_charge_e": -0.48, "electronic_energy_to_part_the_unrelaxed_fragments_kJ_per_mol": 267, "their_relaxation_afterwards_kJ_per_mol": {"the rest": -9, "the ligand": -39}}, "ceilings_on_the_rate": {"method": "A rough ceiling, as no path was searched: the equilibrium constant, times the rate at which the two products would rejoin if every collision of hard spheres 5 Å across did so, and at most kT/h. A barrier to rejoining, a change of spin or the need to line up makes the real rate lower, perhaps by powers of ten. It's the forward rate alone, in the high-pressure limit, so a small molecule at a reactor's pressure can be far slower, and a surface far faster. The rates aren't checked against measurements, and an error of 10 kJ/mol changes one 8-fold at 300 °C. The methods share their entropies, whose error can be tenfold too, and isn't in the spread.", "200 °C": {"log10_of_the_rate_per_s": {"ωB97M-V": -8.8, "PBE0-D3(BJ)": -3.7, "r²SCAN-D4": -4.1, "ωB97M(2)": -8.1, "CCSD(T)": -8.8}, "spread_across_methods_in_powers_of_ten": 5.1, "in_ωB97M-V": {"set_by": "the products' parting", "ΔH_kJ_per_mol": 256, "log10_of_the_prefactor_of_exp(−ΔH/RT)_per_s": 19.4}}, "300 °C": {"log10_of_the_rate_per_s": {"ωB97M-V": -3.9, "PBE0-D3(BJ)": 0.3, "r²SCAN-D4": 0.0, "ωB97M(2)": -3.3, "CCSD(T)": -3.9}, "spread_across_methods_in_powers_of_ten": 4.2, "in_ωB97M-V": {"set_by": "the products' parting", "ΔH_kJ_per_mol": 254, "log10_of_the_prefactor_of_exp(−ΔH/RT)_per_s": 19.3}}, "400 °C": {"log10_of_the_rate_per_s": {"ωB97M-V": -0.4, "PBE0-D3(BJ)": 3.1, "r²SCAN-D4": 2.9, "ωB97M(2)": 0.1, "CCSD(T)": -0.4}, "spread_across_methods_in_powers_of_ten": 3.6, "in_ωB97M-V": {"set_by": "the products' parting", "ΔH_kJ_per_mol": 253, "log10_of_the_prefactor_of_exp(−ΔH/RT)_per_s": 19.1}}}, "species": [{"species": "Mn(CF3)(CO)5", "name": "pentacarbonyl(trifluoromethyl)manganese", "formula": "C6F3MnO5", "spin": "singlet", "spins_tried": ["singlet", "triplet", "quintet"], "starts_relaxed": {"by the learned potential": 26, "by DFT, until clearly higher": 4}, "in_PBE0-D3(BJ)": {"bonds_to_the_centre": [{"ligand": "CF3", "count": 1, "distances_Å": {"Mn–C": 2.085}, "bond_order": 0.5, "relaxed_force_constant_N_per_m": 161, "ligand's_intrinsic_charge_e": -0.41}, {"ligand": "CO", "count": 4, "distances_Å": {"Mn–C": 1.846}, "bond_order": 0.73, "relaxed_force_constant_N_per_m": 244, "ligand's_intrinsic_charge_e": 0.01}, {"ligand": "CO", "count": 1, "distances_Å": {"Mn–C": 1.826}, "bond_order": 0.8, "relaxed_force_constant_N_per_m": 274, "ligand's_intrinsic_charge_e": -0.06}], "angles_degrees": {"C–Mn–C": [85, 86, 88, 89, 90, 91, 93, 174, 178]}, "centre's_charge_e": {"intrinsic": 0.44, "Bader": 1.01}, "dipole_moment_D": 3.13, "highest_filled_level_eV": -8.33, "orbital_gap_eV": 6.67, "zero_point_energy_kJ_per_mol": 152.1, "entropy_at_298_K_J_per_mol_K": 513, "strongest_harmonic_infrared_bands_[cm⁻¹,km/mol]": [[702, 378], [1069, 263], [1085, 625], [2127, 756], [2150, 2830]], "atoms_Å": "Mn 0.000 0.000 0.000; F -0.771 2.760 -0.465; C -1.363 1.569 -0.179; F -2.087 1.808 0.944; F -2.285 1.401 -1.159; C -1.105 -1.026 -1.064; O -1.783 -1.658 -1.713; C 0.966 1.157 1.067; O 1.550 1.869 1.723; C 1.239 -1.332 0.152; O 2.015 -2.157 0.248; C 0.794 0.699 -1.514; O 1.272 1.126 -2.445; C -0.937 -0.579 1.482; O -1.513 -0.938 2.386"}}, {"species": "Mn(CO)5", "name": "pentacarbonylmanganese", "formula": "C5MnO5", "spin": "doublet", "⟨S²⟩_in_ωB97M-V": 0.757, "spins_tried": ["doublet", "quartet"], "starts_relaxed": {"by the learned potential": 21, "by DFT, until clearly higher": 2}, "in_PBE0-D3(BJ)": {"bonds_to_the_centre": [{"ligand": "CO", "count": 4, "distances_Å": {"Mn–C": 1.841}, "bond_order": 0.79, "relaxed_force_constant_N_per_m": 255, "ligand's_intrinsic_charge_e": -0.08}, {"ligand": "CO", "count": 1, "distances_Å": {"Mn–C": 1.802}, "bond_order": 0.86, "relaxed_force_constant_N_per_m": 282, "ligand's_intrinsic_charge_e": -0.11}], "angles_degrees": {"C–Mn–C": [89, 96, 167]}, "centre's_charge_e": {"intrinsic": 0.44, "Bader": 0.93}, "centre's_intrinsic_spin_population": 0.58, "dipole_moment_D": 0.68, "highest_filled_level_eV": -6.46, "orbital_gap_eV": 2.96, "zero_point_energy_kJ_per_mol": 112.8, "entropy_at_298_K_J_per_mol_K": 437, "strongest_harmonic_infrared_bands_[cm⁻¹,km/mol]": [[476, 51], [562, 4], [677, 230], [688, 122], [2100, 4648]], "atoms_Å": "Mn 0.000 0.000 0.000; C 1.681 0.532 -0.528; O 2.715 0.863 -0.866; C -0.829 0.385 -1.553; O -1.353 0.628 -2.535; C -1.492 -0.619 0.882; O -2.421 -0.999 1.416; C -0.251 1.648 0.781; O -0.411 2.669 1.254; C 0.440 -1.736 -0.426; O 0.706 -2.806 -0.701"}}, {"species": "CF3", "name": "trifluoromethyl radical", "formula": "CF3", "smiles": "F[C](F)F", "spin": "doublet", "⟨S²⟩_in_ωB97M-V": 0.752}], "notes_on_the_results": {"doubts": ["CCSD(T) is unsure for Mn(CO)5, whose T1 diagnostic is 0.041."]}, "run_times": ["search over shapes, conformers and spins, with the learned potential OrbMol-v2, 3 runs (4 to 15 atoms): 13 to 79 s each on 4 vCPUs (AMD EPYC, Intel Xeon).", "PBE0-D3(BJ) relaxations and vibrations, in the DFT code, 2 runs (11 to 15 atoms): 426 to 1,493 s each on 8 vCPUs (AMD EPYC).", "single points in four functionals, with PBE0's charges and bond orders, in the DFT code, 2 runs (11 to 15 atoms): 73 to 252 s each on 8 vCPUs (AMD EPYC).", "PBE0-D3(BJ) relaxations and vibrations, in the DFT code (4 atoms): 25 s on 4 vCPUs (AMD EPYC).", "single points in four functionals, with PBE0's charges and bond orders, in the DFT code (4 atoms): 10 s on 4 vCPUs (AMD EPYC).", "CCSD(T) in a triple-zeta basis, and MP2 in a quadruple-zeta one, in the DFT code (15 atoms): 39 s on one H200.", "CCSD(T) in a triple-zeta basis, and MP2 in a quadruple-zeta one, in the DFT code, in which at least one calculation stopped for want of memory (11 atoms): 581 s on 16 vCPUs (AMD EPYC).", "CCSD(T) in a triple-zeta basis, and MP2 in a quadruple-zeta one, in the DFT code (11 atoms): 1,425 s on 32 vCPUs (AMD EPYC).", "CCSD(T) in a triple-zeta basis, and MP2 in a quadruple-zeta one, in the DFT code (4 atoms): 17 s on 4 vCPUs (AMD EPYC).", "PBE0-D3(BJ) single points of the two unrelaxed fragments, in the DFT code (11 atoms): 8 s on 8 vCPUs (AMD EPYC)."]}